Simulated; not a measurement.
{"material": "Nb(110) on LaAlO₃(10−10) (rhombohedral perovskite structure)", "family": "metal films on oxides and halides", "design": {"metal": "Nb(110)", "substrate": "LaAlO3(10-10)"}, "interface": "Nb(110) on LaAlO₃(10−10) (rhombohedral perovskite structure)", "metal_structure": "bcc", "model": "A clean film on a clean face, at 0 K. It is strained to a common cell with at least six of its atoms to a layer, and never to a smaller one or a multiple of that, even where the two lattices match, so it usually meets the face at many different sites. The work of adhesion is the work to part them, or twice the metal's surface energy if that is less. The contact angle follows from it by the Young–Dupré equation.", "method": "r²SCAN+rVV10 with PAW at 450 eV, in the DFT code. The learned potential PET-MAD searched for the face's reconstruction and the film's placing, and DFT relaxed the lowest that it found, with the ceramic's lower half held and the film's outer layers rigid. There is no dipole correction. Each material's crystal and surface energy, and an insulator's band edges, were calculated once beforehand, and aren't among this design's timed runs.", "check_against_measurements": {"summary": "The work of adhesion was compared with published wetting, mostly read at second hand (Harding 1970, Ogino 1973, Li 1992, Gladkikh 2015, and others). Nearly all is of liquid drops, whose works were divided by 0.78, the median ratio of the liquids' measured tensions to the calculated surface energies. On 46 pairs, changes were 0.73 J/m² off, against 0.84 for predicting none, but changes of substrate alone were no better than predicting none, and Fe, Co and Ni on silica came out about 1 J/m² too low. So the least change is supported only for a change of metal. A single contact angle, fitted to all pairs, does better, at 0.60. Pairs that reacted in the laboratory were left out, though some are allowed here, such as Ti on MgO. The angle was not scored, and the height and the barrier are unchecked. Three pairs that were found later, on Y₂O₃ and BaTiO₃, were missed by 0.4 to 0.6 J/m², and leave those figures nearly as they are. Only 16 of the listed crystals were compared, so the rest are unchecked, as are films of Sb, Bi and compounds.", "properties": {"work of adhesion": {"bar": "missed, with an error in a change of 0.73 J/m² where at most 0.45 was allowed, and 73% of signs right where 80% were needed", "least_change_taken_as_resolved": "0.8 J/m²"}}, "failed": {"a work of adhesion's change between two substrates": "an error in a change of 0.68 J/m², against a bar of 0.45 and 0.60 for predicting no change"}}, "work_of_adhesion_J_per_m2": 1.78, "work_to_part_J_per_m2": 1.78, "work_to_part_before_sides_relax_J_per_m2": 3.17, "work_to_part_by_PET_MAD_J_per_m2": 1.41, "given_back_as_sides_relax_J_per_m2": {"film": 0.39, "ceramic": 1.0}, "contact_angle_degrees": 106, "metal_surface_energy_J_per_m2": 2.48, "ceramic_surface_energy_mean_of_both_faces_J_per_m2": 1.86, "first_layer_above_highest_ceramic_atom_angstrom": 1.46, "first_layer_to_nearest_ceramic_atom": {"Nb–O": {"least_angstrom": 2.13, "mean_angstrom": 2.56, "film_atoms": 9, "film_atoms_near_the_least": 6, "near_means_within_angstrom": 0.35}, "Nb–La": {"least_angstrom": 2.93, "mean_angstrom": 3.45, "film_atoms": 9, "film_atoms_near_the_least": 3, "near_means_within_angstrom": 0.35}, "Nb–Al": {"least_angstrom": 2.73, "mean_angstrom": 3.33, "film_atoms": 9, "film_atoms_near_the_least": 4, "near_means_within_angstrom": 0.35}}, "in_the_top_angstrom_of_a_cell_of_the_bare_face": "2 O and 2 La", "area_angstrom2": 70.0, "film_principal_strains": [0.0403, -0.0264], "angle_as_laid_between_film_shortest_in_plane_bond_and_face_shortest_repeat_degrees": 31.4, "k_mesh": [5, 2, 1], "electron_barrier_with_HSE06_edges_eV": 1.3, "ceramic_HSE06_gap_on_its_mesh_eV": 5.29, "barrier_range_over_the_middle_atoms_eV": 0.51, "barrier_definition": "The bulk's HSE06 conduction edge, lined up on the electrostatic potential at the slab's middle atoms, less the slab's r²SCAN+rVV10 Fermi level. The range is the span of those atoms' line-ups. That span is between single sites of a thin, relaxed slab, and isn't the mean's error. In 173 test designs the innermost atoms alone moved the mean by at most about 0.25 eV.", "bulk_HSE06_and_r2SCAN_edges_seconds_on_16_CPUs": 36, "crystals": ["LaAlO₃ is indexed in R-3c, with a = 5.353 Å, c = 13.077 Å, as DFT relaxed it. It started from the Crystallography Open Database's entry 1521190, which PET-MAD relaxed first."], "structure_relaxed_by_PET_MAD": {"cell_angstrom": [[-2.028, 4.954, 0.0], [-12.102, -4.954, 0.0], [0.0, 0.0, 29.071]], "elements": ["O", "O", "O", "La", "La", "Al", "Al", "O", "O", "O", "O", "O", "O", "La", "La", "Al", "Al", "O", "O", "O", "O", "O", "O", "La", "La", "Al", "Al", "O", "O", "O", "O", "O", "O", "La", "La", "Al", "Al", "O", "O", "O", "O", "O", "O", "La", "La", "Al", "Al", "O", "O", "O", "O", "O", "O", "La", "La", "Al", "Al", "O", "O", "O", "Nb", "Nb", "Nb", "Nb", "Nb", "Nb", "Nb", "Nb", "Nb", "Nb", "Nb", "Nb", "Nb", "Nb", "Nb", "Nb", "Nb", "Nb", "Nb", "Nb", "Nb", "Nb", "Nb", "Nb", "Nb", "Nb", "Nb", "Nb", "Nb", "Nb", "Nb", "Nb", "Nb", "Nb", "Nb", "Nb"], "positions_angstrom": [[-9.143, -3.412, 5.501], [-4.887, 3.45, 5.5], [-2.165, 1.704, 6.619], [-9.204, 1.975, 6.414], [-1.154, -0.43, 6.414], [-4.099, -1.662, 6.667], [-12.167, 0.79, 6.666], [-8.427, -0.256, 6.62], [-12.676, -0.862, 6.94], [-5.618, -0.837, 6.94], [-6.52, 1.701, 7.312], [-11.534, -3.302, 7.31], [-11.018, 1.032, 8.05], [-4.028, 1.285, 8.011], [-10.05, -1.262, 8.011], [-1.026, 2.49, 7.869], [-7.066, -0.016, 7.87], [-3.108, -1.03, 8.05], [-7.554, -1.738, 8.636], [-2.582, 3.373, 8.636], [-1.46, 0.888, 8.992], [-8.498, 0.82, 8.993], [-5.961, 0.223, 9.473], [-11.146, -4.558, 9.594], [-7.12, 2.866, 9.595], [-10.082, 1.654, 9.596], [-2.006, -0.817, 9.596], [-12.173, -1.861, 9.473], [-4.518, 2.408, 10.194], [-9.612, -2.408, 10.194], [-10.586, 0.064, 10.522], [-3.45, -0.005, 10.513], [-2.999, 4.33, 11.221], [-8.05, -0.408, 11.011], [-1.986, 2.069, 11.018], [-5.037, 0.839, 11.036], [-11.106, -1.651, 11.066], [-7.101, -2.72, 11.095], [-11.6, -3.373, 11.741], [-6.593, 1.673, 11.744], [-5.481, -0.762, 11.922], [-12.621, -0.926, 11.961], [-10.089, -1.398, 12.764], [-3.062, -1.162, 12.707], [-11.053, 1.221, 12.708], [-14.119, -0.041, 12.762], [-6.093, -2.438, 12.666], [-4.118, 1.515, 12.736], [-8.613, 0.807, 13.263], [-1.564, 0.894, 13.312], [-2.471, 3.4, 13.873], [-7.559, -1.588, 13.371], [-6.971, 2.854, 14.133], [-12.044, -2.162, 14.046], [-6.153, 0.487, 13.976], [-8.959, -0.756, 14.142], [-2.954, 1.671, 14.19], [-10.9, -4.391, 14.122], [-3.902, 0.294, 15.036], [-10.46, 0.003, 15.107], [-18.883, 1.702, 16.674], [-16.674, 0.052, 16.677], [-16.594, 3.567, 16.309], [-21.384, -0.057, 16.812], [-19.041, -1.741, 16.21], [-23.964, -1.483, 16.664], [-23.725, 1.671, 16.374], [-26.615, -2.966, 16.866], [-26.399, 0.446, 16.244], [-18.877, 3.427, 18.916], [-16.651, 1.83, 18.943], [-14.423, 0.211, 18.897], [-21.319, 1.751, 18.847], [-19.077, 0.091, 18.883], [-23.818, 0.179, 18.816], [-21.573, -1.576, 18.875], [-26.306, -1.388, 18.897], [-24.074, -3.133, 18.902], [-19.001, 1.812, 21.241], [-16.755, 0.161, 21.241], [-16.537, 3.464, 21.241], [-21.465, 0.161, 21.241], [-19.219, -1.491, 21.241], [-23.929, -1.491, 21.241], [-23.711, 1.812, 21.241], [-26.393, -3.142, 21.241], [-26.175, 0.161, 21.241], [-18.892, 3.464, 23.571], [-16.646, 1.812, 23.571], [-14.4, 0.161, 23.571], [-21.356, 1.812, 23.571], [-19.11, 0.161, 23.571], [-23.82, 0.161, 23.571], [-21.574, -1.491, 23.571], [-26.284, -1.491, 23.571], [-24.038, -3.142, 23.571]]}, "structure_relaxed_by_DFT": {"cell_angstrom": [[-2.028, 4.954, 0.0], [-12.102, -4.954, 0.0], [0.0, 0.0, 29.071]], "elements": ["O", "O", "O", "La", "La", "Al", "Al", "O", "O", "O", "O", "O", "O", "La", "La", "Al", "Al", "O", "O", "O", "O", "O", "O", "La", "La", "Al", "Al", "O", "O", "O", "O", "O", "O", "La", "La", "Al", "Al", "O", "O", "O", "O", "O", "O", "La", "La", "Al", "Al", "O", "O", "O", "O", "O", "O", "La", "La", "Al", "Al", "O", "O", "O", "Nb", "Nb", "Nb", "Nb", "Nb", "Nb", "Nb", "Nb", "Nb", "Nb", "Nb", "Nb", "Nb", "Nb", "Nb", "Nb", "Nb", "Nb", "Nb", "Nb", "Nb", "Nb", "Nb", "Nb", "Nb", "Nb", "Nb", "Nb", "Nb", "Nb", "Nb", "Nb", "Nb", "Nb", "Nb", "Nb"], "positions_angstrom": [[-9.143, -3.412, 5.501], [-4.887, 3.45, 5.5], [-2.165, 1.704, 6.619], [-9.204, 1.975, 6.414], [-1.154, -0.43, 6.414], [-4.099, -1.662, 6.667], [-12.167, 0.79, 6.666], [-8.427, -0.256, 6.62], [-12.676, -0.862, 6.94], [-5.618, -0.837, 6.94], [-6.52, 1.701, 7.312], [-11.534, -3.302, 7.31], [-11.018, 1.032, 8.05], [-4.028, 1.285, 8.011], [-10.05, -1.262, 8.011], [-1.026, 2.49, 7.869], [-7.066, -0.016, 7.87], [-3.108, -1.03, 8.05], [-7.554, -1.738, 8.636], [-2.582, 3.373, 8.636], [-1.46, 0.888, 8.992], [-8.498, 0.82, 8.993], [-5.961, 0.223, 9.473], [-11.146, -4.558, 9.594], [-7.12, 2.866, 9.595], [-10.082, 1.654, 9.596], [-2.006, -0.817, 9.596], [-12.173, -1.861, 9.473], [-4.518, 2.408, 10.194], [-9.612, -2.408, 10.194], [-10.582, 0.066, 10.513], [-3.453, -0.007, 10.511], [-2.988, 4.327, 11.186], [-8.058, -0.415, 11.031], [-2.014, 2.063, 11.044], [-5.04, 0.836, 11.054], [-11.112, -1.649, 11.063], [-7.103, -2.711, 11.083], [-11.618, -3.376, 11.719], [-6.608, 1.672, 11.719], [-5.497, -0.766, 11.919], [-12.615, -0.909, 11.934], [-10.102, -1.407, 12.746], [-3.058, -1.174, 12.75], [-11.063, 1.217, 12.715], [-14.128, -0.052, 12.738], [-6.09, -2.447, 12.653], [-4.14, 1.498, 12.723], [-8.621, 0.782, 13.227], [-1.594, 0.869, 13.278], [-2.475, 3.389, 13.769], [-7.569, -1.623, 13.372], [-6.99, 2.839, 14.119], [-12.085, -2.18, 14.013], [-6.19, 0.465, 13.999], [-8.983, -0.778, 14.125], [-2.98, 1.684, 14.179], [-10.93, -4.402, 14.113], [-3.916, 0.225, 15.006], [-10.466, 0.062, 15.058], [-18.885, 1.729, 16.617], [-16.668, 0.174, 16.646], [-16.612, 3.542, 16.395], [-21.385, 0.09, 16.785], [-18.997, -1.669, 16.2], [-24.034, -1.369, 16.624], [-23.792, 1.819, 16.35], [-26.551, -2.912, 16.826], [-26.396, 0.434, 16.232], [-18.88, 3.472, 18.854], [-16.666, 1.863, 18.891], [-14.409, 0.242, 18.856], [-21.347, 1.818, 18.805], [-19.077, 0.139, 18.827], [-23.837, 0.241, 18.796], [-21.602, -1.509, 18.797], [-26.315, -1.372, 18.872], [-24.066, -3.078, 18.845], [-19.011, 1.844, 21.15], [-16.765, 0.192, 21.15], [-16.547, 3.495, 21.15], [-21.475, 0.192, 21.15], [-19.229, -1.459, 21.15], [-23.939, -1.459, 21.15], [-23.721, 1.844, 21.15], [-26.403, -3.11, 21.15], [-26.185, 0.192, 21.15], [-18.902, 3.495, 23.481], [-16.656, 1.844, 23.481], [-14.41, 0.192, 23.481], [-21.366, 1.844, 23.481], [-19.12, 0.192, 23.481], [-23.83, 0.192, 23.481], [-21.584, -1.459, 23.481], [-26.294, -1.459, 23.481], [-24.048, -3.11, 23.481]]}, "run_times": ["search of a film's placings with PET-MAD (96 atoms): 78 s on 16 vCPUs (AMD EPYC).", "r²SCAN+rVV10 relaxation of a slab, 5 runs (36 to 96 atoms): 78 to 945 s each on 16 vCPUs (AMD EPYC, Intel Xeon).", "r²SCAN+rVV10 levels of a slab (96 atoms): 83 s on 16 vCPUs (Intel Xeon)."]}